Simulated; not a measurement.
{"material": "amorphous Sb₂₇As₂₂Sn₁₅Te₃₆", "nominal_atomic_percent": {"As": 22.0, "Sb": 27.0, "Sn": 15.0, "Te": 36.0}, "how_its_cells_were_made": "A learned potential (a NEP) cooled 6 melts of about 100 atoms (starting temperature 1200 K) at 0.7 to 2.1 K/ps, under 0.3 GPa, and another, PET-MAD, annealed them. VASP, in r²SCAN+rVV10 without spin, then relaxed each glass's atoms and volume at 0 K. The melts were cooled under a load, which was chosen to bring six trial glasses near their measured densities. So fast a quench leaves more disorder than a real glass has, and the composition may really crystallise or unmix.", "cell": "Number 3 of 6. One cell's values scatter about the glass's.", "atoms_in_the_cell": {"As": 22, "Sb": 26, "Sn": 15, "Te": 35}, "structure": {"method": "A learned potential's quench, last relaxed in r²SCAN+rVV10 by our DFT code.", "cubic_cell_side_angstrom": 14.606, "positions_angstrom": {"As": [[11.51, 11.88, 9.73], [6.73, 11.5, 8.91], [0.42, 9.39, 9.26], [11.4, 2.28, 7.17], [11.76, 5.47, 6.72], [5.66, 1.27, 14.38], [4.47, 14.16, 5.97], [0.07, 1.65, 2.17], [10.45, 7.16, 7.98], [8.11, 10.24, 0.07], [8.27, 12.78, 6.06], [3.09, 13.69, 1.12], [14.48, 11.77, 0.19], [4.0, 1.37, 1.62], [11.22, 14.55, 7.93], [3.83, 12.27, 4.44], [5.65, 3.5, 13.4], [13.72, 5.24, 8.2], [2.1, 14.6, 13.63], [4.34, 3.96, 5.2], [14.37, 13.83, 13.44], [12.32, 13.6, 5.97]], "Sb": [[7.64, 10.88, 4.28], [8.75, 5.19, 8.53], [6.85, 0.12, 4.87], [12.8, 0.52, 0.62], [7.94, 12.91, 14.4], [1.88, 2.37, 0.24], [0.79, 11.57, 10.77], [12.84, 2.96, 9.25], [10.66, 11.16, 3.02], [9.58, 12.55, 11.99], [5.04, 2.95, 7.63], [13.21, 5.32, 0.51], [5.5, 9.75, 0.63], [5.68, 10.48, 11.21], [11.17, 8.88, 0.77], [12.78, 6.91, 4.7], [1.31, 14.08, 3.08], [3.52, 0.68, 8.95], [2.45, 9.84, 7.58], [11.39, 6.83, 13.36], [9.59, 2.62, 13.14], [2.2, 8.11, 10.91], [3.03, 1.46, 4.69], [3.26, 4.15, 12.35], [5.37, 12.71, 13.09], [10.2, 13.65, 4.42]], "Sn": [[3.75, 7.73, 4.15], [5.86, 8.17, 8.68], [1.23, 4.7, 6.45], [5.63, 0.01, 10.93], [11.82, 11.39, 13.99], [12.69, 7.03, 10.22], [13.1, 1.72, 4.97], [13.15, 11.35, 7.45], [8.81, 4.06, 5.17], [1.9, 7.76, 0.31], [4.97, 4.69, 10.04], [5.39, 5.57, 1.07], [0.07, 10.16, 4.07], [8.83, 8.48, 6.17], [10.7, 4.79, 1.79]], "Te": [[3.39, 12.02, 9.56], [8.94, 5.66, 14.33], [1.32, 12.02, 6.15], [13.38, 13.81, 9.38], [5.16, 10.33, 5.72], [6.43, 7.93, 2.57], [0.35, 6.37, 12.12], [11.56, 9.8, 5.29], [1.82, 10.61, 13.21], [8.3, 9.46, 12.21], [4.69, 7.47, 13.44], [9.98, 6.69, 3.71], [12.59, 10.21, 11.47], [3.21, 6.54, 8.66], [7.96, 1.81, 1.01], [12.68, 2.91, 13.54], [10.84, 4.48, 10.66], [10.93, 0.44, 11.87], [8.01, 13.66, 9.68], [2.71, 5.51, 2.19], [13.24, 12.68, 2.77], [7.57, 1.84, 7.17], [8.73, 9.8, 8.8], [6.64, 6.45, 6.44], [7.13, 2.43, 11.35], [1.9, 2.27, 10.73], [2.56, 9.9, 2.47], [7.22, 6.41, 10.68], [13.71, 8.19, 1.8], [1.03, 1.58, 6.75], [0.91, 7.85, 5.9], [10.46, 2.37, 3.2], [14.14, 4.47, 4.03], [6.03, 12.5, 2.52], [6.32, 3.54, 3.49]]}}, "density": {"method": "The volume that VASP's r²SCAN+rVV10 gave after the learned potential's quench.", "known_error": "It was about 4% under the measured density in 32 chalcogenide glasses and films.", "g_per_cm3": 5.89}, "thermal_conductivity": {"method": "Calculated by the harmonic theory of Allen and Feldman, in r²SCAN+rVV10 without spin, by our plane-wave PAW DFT code. That relaxed the cell's atoms again at its volume, to 0.003 eV/Å, and found its force constants by perturbation theory, at 300 eV and Γ. They were interpolated to 4×4×4 wavevectors. The long-ranged forces of the Born charges are left out in this cell, where the filled and empty levels at that k-point, which may be a defect's, lie within 0.5 eV, and the levels there are smeared by 0.05 eV. A mode's diffusivity sums its couplings to the others by the heat flux, and we gave that sum's delta function a Gaussian's standard deviation of 0.3 meV, which is four spacings of the lower half of the modes. The modes have Bose–Einstein statistics, and the structure is frozen at every temperature. Anharmonicity, the long free paths of sound waves, any electrons' heat and a film's interfaces are left out.", "known_error": "It usually reads low, and it failed its check on changes. For about 35 chalcogenide glasses and films at room temperature, it gave a median of about 0.75 of the measured value, and 0.6 to 1.15 for eight in ten. Most bulk selenides read about 0.7, as did Ge₂Sb₂Te₅, the best-measured film, while one laboratory's films and two Te-rich glasses mostly read high. It followed the changes among bulk Ge–Ga–Se glasses, but among like tellurides it did worse than assuming none. Other temperatures are unchecked, and many such glasses soften or crystallise below 600 K.", "at_300_k_w_per_m_k": 0.179, "along_x_y_and_z_at_300_k_w_per_m_k": [0.182, 0.183, 0.171], "by_temperature_w_per_m_k": {"100 K": 0.167, "150 K": 0.174, "200 K": 0.177, "250 K": 0.178, "300 K": 0.179, "400 K": 0.179, "500 K": 0.18, "600 K": 0.18}}, "notes_on_the_results": {"remarks": ["3 of the 6 melts showed Bragg peaks at first, and ended amorphous only when cooled again, faster."]}, "run_times": ["r²SCAN+rVV10 relaxation, perturbation theory and Allen–Feldman sums in our DFT code (98 atoms): 969 s on 16 vCPUs (AMD EPYC)."]}